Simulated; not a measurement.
{"formula": "Rb2ZrBr4Cl2", "space_group": "I4/mmm", "property": "relaxed structure and formation energy", "method": {"name": "r²SCAN+rVV10", "program": "dft"}, "notes": ["A learned potential took the relaxation's first steps, and DFT finished it. No distortion of lower symmetry was looked for, except any that an order of spins or orbitals brings, so the crystal may be unstable against one.", "The hull is built from a list of measured and predicted phases of these elements, in the same method. Most of those were relaxed by a learned potential and then loosely by DFT, which in a few left the potential's cell as it was.", "In our tests the cohesive energies of 22 transition metals missed by 0.4 eV per atom on average, and a compound carries its elements' errors in proportion.", "The formation energy is relative to bcc Rb, ω-Zr (lower in r²SCAN+rVV10 than its usual form), solid Br₂ and Cl₂ molecules.", "Our list of phases has no other structure of this formula, so none was compared.", "The gap of a halide in r²SCAN+rVV10 is typically 25 to 35% too narrow, by our tests."], "structure": {"cell": {"a": 7.468, "c": 10.175}, "sites": [["Rb", "4d", 0, 0.5, 0.25], ["Zr", "2a", 0, 0, 0], ["Br", "8h", 0.2493, 0.2493, 0], ["Cl", "4e", 0, 0, 0.2412]], "relaxed_in": "r²SCAN+rVV10", "before_relaxation": {"source": "a calculated one, made by putting other elements into a structure from the Materials Project or the Crystallography Open Database and relaxing it with the learned potential PET-OMat", "space_group": "I4/m", "cell": {"a": 7.623, "c": 10.952}, "sites": [["Rb", "4d", 0, 0.5, 0.25], ["Zr", "2a", 0, 0, 0], ["Br", "8h", 0.2191, 0.2697, 0], ["Cl", "4e", 0, 0, 0.2261]]}}, "values": {"formation_energy_eV_per_atom": -2.021, "energy_above_hull_meV_per_atom": 2, "cohesive_energy_eV_per_atom": 3.82, "band_gap_eV": 3.03, "gap_is_direct": true, "least_direct_gap_eV": 3.03, "density_g_per_cm3": 3.82, "volume_Å3_per_atom": 31.53, "magnetic_order": "none", "dimensions_of_bonding": 3, "is_polar": false, "nearest_neighbours_Å": {"Zr–Cl": 2.45, "Zr–Br": 2.63, "Rb–Br": 3.67}, "neighbours": {"Rb": "8 Br at 3.67 Å and 4 Cl at 3.74 Å [RbBr₈Cl₄ cuboctahedron]", "Zr": "2 Cl at 2.45 Å and 4 Br at 2.63 Å [ZrCl₂Br₄ octahedron]", "Br": "1 Zr at 2.63 Å and 4 Rb at 3.67 Å", "Cl": "1 Zr at 2.45 Å and 4 Rb at 3.74 Å"}, "lowest_mixture_of_other_formulas": [{"formula": "Rb2ZrBr6", "space_group": "Fm-3m", "share_of_atoms": 0.667, "formation_energy_eV_per_atom": -1.861, "structure_is_by_analogy": true}, {"formula": "Rb2ZrCl6", "space_group": "Fm-3m", "share_of_atoms": 0.333, "formation_energy_eV_per_atom": -2.348, "structure_is_from": "the Materials Project"}], "energy_above_that_mixture_meV_per_atom": 2}, "notes_on_the_results": {"notes": ["The crystal's relaxation began in space group I4/m with 9 atoms in the primitive cell, and ended within 0.03 Å of the higher symmetry of space group I4/mmm.", "No moments survive from a start with parallel spins.", "The band gap is direct, at Γ."], "on_the_method": {"known_error": "On compounds with a large volume per atom in our tests, it missed measured formation enthalpies by 0.06 eV per atom and volumes by 1.7% on average. Its competing phases and elements may have used any of our builds. Put on one zero, their energies agreed within 0.13 meV per atom in nine of ten, but about one magnetic run in fifty ended in another state."}}, "run_times": {"relaxation_and_ground_state": ["The learned potential PET-MAD, first guess at the structure, which DFT may not use (9 atoms): 9 s on 4 vCPUs (Intel Xeon).", "r²SCAN+rVV10 single point, 2 runs (9 atoms): 11 s (5×5×5 k-mesh) and 15 s (3×3×3 k-mesh, spin-polarised) on 4 vCPUs (Intel Xeon).", "r²SCAN+rVV10 relaxation (9 atoms, 3×3×3 k-mesh, 8 steps): 22 s on 4 vCPUs (Intel Xeon).", "r²SCAN+rVV10 single point with band energies, 2 runs (9 atoms, 45 k-points): 12 s (bands at 9 k-points) and 17 s (bands at 38 k-points) on 4 vCPUs.", "Together these used 5.7 vCPU-minutes."]}}